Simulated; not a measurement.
{"formula": "Nb2RuSi2", "space_group": "C2/m", "property": "Bader charges", "method": {"name": "r²SCAN, with Bader's analysis of the density", "program": "our DFT code", "known_error": "In our tests on over 100 crystals, our DFT code's and VASP's mean charges of an element differed by 0.01 e in the median, and by about 0.3 e at most, in perchlorates, where our DFT code's match a calculation with all the electrons."}, "notes": ["Sites are numbered by element in the order of the structure's list, and are given only where an element's atoms differ by 0.05 e or more.", "A Bader charge is not an oxidation state: in a salt it's usually smaller, and in an alloy it also counts how the atoms share the space.", "Our own script averages the atoms' charges, and gives any maximum of the density on a bond between two like atoms of a non-metal or metalloid to those atoms.", "Electrons between the atoms, as in an electride, count as an atom's unless the density has a maximum there."], "values": {"mean_charges_e": {"Nb": 1.09, "Ru": -1.34, "Si": -0.42}, "charges_of_unlike_sites_e": {"Nb1": 1.16, "Nb2": 1.02, "Si1": 0.07, "Si2": -0.91}, "mean_basin_volumes_Å3": {"Nb": 14.7, "Ru": 17.6, "Si": 14.4}}, "structure": {"cell": {"a": 9.885, "b": 3.825, "c": 9.14, "beta": 118.57}, "sites": [["Nb", "4i", 0.0133, 0, 0.1819], ["Nb", "4i", 0.1871, 0, 0.5989], ["Ru", "4i", 0.2788, 0, 0.13], ["Si", "4i", 0.364, 0, 0.927], ["Si", "4i", 0.4774, 0, 0.618]], "relaxed_in": "r²SCAN", "starting_structure": "a calculated one from the Alexandria database"}, "ground_state": {"method": "r²SCAN", "program": "our DFT code", "energy_above_hull_meV_per_atom": 57, "magnetic_order": "none"}, "run_times": {"this_property": ["Our DFT code, r²SCAN single point with Bader charges (10 atoms, 675 k-points): 22 s on 16 vCPUs (AMD EPYC)."]}}